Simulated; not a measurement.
{"formula": "SrPtBr6", "space_group": "C2/c", "property": "electric field gradients and quadrupole couplings", "method": {"name": "r²SCAN+rVV10", "program": "dft", "known_error": "In our tests on 74 crystals, 83 quadrupole couplings of various elements lay typically 10% from the measured ones, and within 25% four times in five, though small ones can be far off."}, "notes": ["The gradients are for atoms at rest. Vzz is the tensor's principal value of largest size. A coupling is the size of eQVzz/h, for the isotope's tabulated quadrupole moment Q (Stone, IAEA, INDC(NDS)-0833, 2021). A site's number counts its element's sites in the structure's order.", "Spin–orbit coupling is left out, which can move the gradients at and beside Pt. In our tests it moved some heavy elements' by next to nothing, and Bi's in Bi₂Se₃ by over half.", "The remaining notes are on the crystal's structure and ground state.", "In our tests on compounds of Rh, Ir, Pd, Pt or Au with oxygen or a halogen, the gap in r²SCAN+rVV10 was typically 30 to 50% narrower than HSE06's, which may itself be too wide."], "caution": "The crystal's structure or ground state is in some doubt; see the notes after the results.", "values": {"sites": {"Sr": {"Vzz_1e21_V_per_m2": 3.09, "asymmetry": 0.39, "isotope": "87Sr", "quadrupole_coupling_size_MHz": 22.8, "highest_NQR_line_MHz": 3.75}, "Pt": {"Vzz_1e21_V_per_m2": null}, "Br1": {"Vzz_1e21_V_per_m2": 55.9, "asymmetry": 0.15, "Vzz_axis": "towards a neighbouring Pt", "isotope": "79Br", "quadrupole_coupling_size_MHz": 417, "highest_NQR_line_MHz": 209}, "Br2": {"Vzz_1e21_V_per_m2": 53.1, "asymmetry": 0.34, "Vzz_axis": "towards a neighbouring Pt", "isotope": "79Br", "quadrupole_coupling_size_MHz": 396, "highest_NQR_line_MHz": 202}, "Br3": {"Vzz_1e21_V_per_m2": 51.0, "asymmetry": 0.21, "Vzz_axis": "towards a neighbouring Pt", "isotope": "79Br", "quadrupole_coupling_size_MHz": 381, "highest_NQR_line_MHz": 192}}}, "structure": {"cell": {"a": 9.888, "b": 8.863, "c": 10.704, "beta": 87.5}, "sites": [["Sr", "4e", 0, 0.0352, 0.25], ["Pt", "4c", 0.25, 0.25, 0], ["Br", "8f", 0.0168, 0.3182, 0.0751], ["Br", "8f", 0.1867, 0.2772, 0.7792], ["Br", "8f", 0.1855, 0.0203, 0.4985]], "relaxed_in": "r²SCAN+rVV10", "starting_structure": "a calculated one from the Alexandria database"}, "ground_state": {"method": "r²SCAN+rVV10", "program": "dft", "energy_above_hull_meV_per_atom": 0, "magnetic_order": "none"}, "notes_on_the_results": {"notes": ["In 10²¹ V/m², Vzz comes out as −3.36 (asymmetry 0.18) at Pt. That isn't given as a value, since it's what is left of large parts that cancel, on which our codes have disagreed.", "By Löwdin's projections, Br1's p orbital along the axis of Vzz holds 1.46 electrons, and the two across it 1.91 each on average; Br2's p orbital along the axis of Vzz holds 1.47 electrons, and the two across it 1.91 each on average; Br3's p orbital along the axis of Vzz holds 1.48 electrons, and the two across it 1.89 each on average. These counts move charge from anions to cations, so they compare only between sites with like neighbours, and to about 0.03 electron. In our tests such counts followed large changes of a gradient, but not always those of about 10%.", "The remaining notes are on the crystal's structure and ground state.", "The crystal's relaxation moved far from the starting structure."]}, "run_times": {"this_property": ["r²SCAN+rVV10 single point with electric field gradients (16 atoms, 96 k-points): 14 s on 16 vCPUs (Intel Xeon).", "r²SCAN+rVV10 single point (16 atoms, 96 k-points): 19 s on 16 vCPUs (Intel Xeon).", "Together these used 8.8 vCPU-minutes."]}}